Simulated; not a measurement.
{"formula": "Eu", "space_group": "P6_3/mmc", "property": "plasma frequency and Fermi velocity", "method": {"name": "r²SCAN", "program": "The DFT code and BoltzTraP2 26.3.1", "known_error": "In our tests on 28 metals, its plasma frequencies missed the measured ones by 13% in the median and were mostly too high, most of all in the magnets Fe and FeSn, at 1.7 and 2.6 times the measured."}, "notes": ["BoltzTraP2 interpolated the bands from 362 irreducible k-points. The sums over the Fermi surface are at 300 K, without spin–orbit coupling. The plasma frequency is Drude's, unscreened. All electrons are taken to have one mean free path λ, which isn't calculated. Correlations that make electrons heavier are left out.", "These are the figures of the magnetic order that is given, and can change much with that order.", "The remaining notes are on the crystal's structure and ground state.", "r²SCAN puts Eu's filled 4f levels too high, which narrows the gap of a compound of divalent Eu or closes it, and its volume can be 5% too small.", "r²SCAN can choose the wrong magnetic order in a metal."], "caution": "The crystal's structure or ground state is in some doubt; see the notes after the results.", "values": {"plasma_frequency_eV": 1.63, "rms_fermi_velocity_1e5_m_per_s": 1.78, "resistivity_times_mean_free_path_1e-16_ohm_m2": 38.4, "lowest_plasma_frequency_eV": 1.29, "highest_plasma_frequency_eV": 1.78, "resistivity_times_mean_free_path_along_best_axis_1e-16_ohm_m2": 35.4, "resistivity_times_mean_free_path_along_worst_axis_1e-16_ohm_m2": 46.2}, "structure": {"cell": {"a": 3.942, "c": 6.344}, "sites": [["Eu", "2c", "1/3", "2/3", 0.25]], "relaxed_in": "r²SCAN", "starting_structure": "a calculated one from the Materials Project"}, "ground_state": {"method": "r²SCAN", "program": "dft", "energy_above_hull_meV_per_atom": 7, "magnetic_order": "antiferromagnetic"}, "notes_on_the_results": {"notes": ["The plasma frequency is 1.78 eV in the ab plane and 1.29 along c, with a root mean square of 1.63. On their own k-mesh, these sums have 1.37 states per eV and atom at the Fermi level.", "The resistivity times λ is 35.4 × 10⁻¹⁶ Ω m² in the ab plane and 46.2 along c, with a harmonic mean of 38.4.", "The remaining notes are on the crystal's structure and ground state.", "In its magnetic order, a distortion shifts atoms by up to 0.08 Å, which is averaged out in the structure that is given.", "r²SCAN puts another form of this element lower, and its energy above the hull is measured from that."]}, "run_times": {"this_property": ["r²SCAN single point with band energies, 5 runs (4 atoms, 1,734 k-points, spin-polarised): from 21 s (bands at 69 k-points) to 37 s (bands at 320 k-points) on 16 vCPUs (AMD EPYC), summing to 2.5 min.", "BoltzTraP2, band interpolation and Boltzmann transport, 3 runs (4 atoms): from 10 s (32 bands, 69 irreducible k-points) to 11 s (32 bands, 362 irreducible k-points) on 4 vCPUs (Intel Xeon), summing to 31 s.", "Together these used 43 vCPU-minutes."]}}